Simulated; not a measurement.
{"series": "Fluorite oxides with 4 Al on cation sites, 2 Ti on cation sites and 2 anion vacancies, in a cell of 32 formula units, stress-free", "what_changes": "the host", "about": "These values are gathered from the members' own records, and the series may have further members that aren't given here. A pair of members is compared in the methods that have both. The methods disagree on it if two put it in opposite orders, each by more than any stated margin, and it's otherwise too close to tell if one is within that margin. Signs are counted likewise. A percentage is null where the mean size is within the margin. Agreement between methods doesn't show that they're right.", "quantities": [{"quantity": "the monoclinic (P2₁/c) phase's energy over the polar phase's, in meV per formula unit", "methods_and_checks": ["DFT, from structures that the learned potential PET-MAD proposed. Each semilocal functional has its own relaxations, and any other method is a single point on those of r²SCAN+rVV10. The nearest checks against measurements follow, for r²SCAN+rVV10. The tetragonal phase's energy over the monoclinic's at 0 K, against the heats of that change in hot HfO2 and ZrO2: 28% too high on 2 values (mark 30%); the change is 98% off. This missed our marks. Whether the dopants with which one lab found a high remanent polarisation (Y, La, Sr, Ba, Nd, Sm and Er) favour polar over monoclinic HfO2, at 6.25%, more than those with a low one (Al, Ga, In, Mg, Co and Ni): 42 of 42 pairs go the right way. This met our marks. The order within either group wasn't tested. Which way HfO2's phases move with more Y, Sr, Ba, Mg or Ce, against experiment: 5 of 6 go the right way. This met our marks. The wrong one is Mg's."], "members": [{"member": "Hf0.5Zr0.5O2", "note": "Its own record lists a doubt. Of two searches for the stress-free polar phase, before any neutral vacancy was added, the less distorted cell was kept, which lay 20% of the way to another phase or variant. The other, at 33%, was 5 meV per formula unit lower in r²SCAN+rVV10.", "r²SCAN+rVV10": -55.8, "r²SCAN": -64.0, "PBEsol": -69.8, "LDA": -62.8, "HSE06": -75.1}, {"member": "HfO2", "note": "Its own record lists a doubt. The cell that is listed as the polar phase is strongly distorted, and lies 25% of the way to the tetragonal phase.", "r²SCAN": -72.1, "PBEsol": -72.6, "LDA": -64.4, "HSE06": -79.8}, {"member": "ZrO2", "r²SCAN+rVV10": -41.6, "r²SCAN": -54.0, "PBEsol": -58.6, "LDA": -48.8, "HSE06": -68.5}]}, {"quantity": "the tetragonal (P4₂/nmc) phase's energy over the polar phase's, in meV per formula unit", "methods_and_checks": ["DFT, from structures that the learned potential PET-MAD proposed. Each semilocal functional has its own relaxations, and any other method is a single point on those of r²SCAN+rVV10. The nearest checks against measurements follow, for r²SCAN+rVV10. The tetragonal phase's energy over the monoclinic's at 0 K, against the heats of that change in hot HfO2 and ZrO2: 28% too high on 2 values (mark 30%); the change is 98% off. This missed our marks. Whether the dopants with which one lab found a high remanent polarisation (Y, La, Sr, Ba, Nd, Sm and Er) favour polar over monoclinic HfO2, at 6.25%, more than those with a low one (Al, Ga, In, Mg, Co and Ni): 42 of 42 pairs go the right way. This met our marks. The order within either group wasn't tested. Which way HfO2's phases move with more Y, Sr, Ba, Mg or Ce, against experiment: 5 of 6 go the right way. This met our marks. The wrong one is Mg's."], "members": [{"member": "Hf0.5Zr0.5O2", "note": "Its own record lists a doubt. Of two searches for the stress-free polar phase, before any neutral vacancy was added, the less distorted cell was kept, which lay 20% of the way to another phase or variant. The other, at 33%, was 5 meV per formula unit lower in r²SCAN+rVV10.", "r²SCAN+rVV10": -42.8, "r²SCAN": -41.1, "PBEsol": -41.0, "LDA": -47.6, "HSE06": -44.0}, {"member": "HfO2", "note": "Its own record lists a doubt. The cell that is listed as the polar phase is strongly distorted, and lies 25% of the way to the tetragonal phase. The cell that is listed as tetragonal is so only on average. It has distorted with the cell's own period, and only 41% of the Hf and Zr that could have eight bonds keep them. An undistorted tetragonal phase would lie higher.", "r²SCAN": -46.2, "PBEsol": -42.3, "LDA": -47.0, "HSE06": -50.0}, {"member": "ZrO2", "r²SCAN+rVV10": -49.8, "r²SCAN": -49.3, "PBEsol": -47.3, "LDA": -56.8, "HSE06": -48.8}]}, {"quantity": "the polar phase's gap, in eV", "methods_and_checks": ["DFT, from structures that the learned potential PET-MAD proposed. Each semilocal functional has its own relaxations, and any other method is a single point on those of r²SCAN+rVV10. The gap counts a defect's level. The nearest checks against measurements follow. The HSE06 gap, against a film of Hf0.5Zr0.5O2: 6% too high on 1 value (mark 10%). This met our marks."], "members": [{"member": "Hf0.5Zr0.5O2", "note": "Its own record lists a doubt. Of two searches for the stress-free polar phase, before any neutral vacancy was added, the less distorted cell was kept, which lay 20% of the way to another phase or variant. The other, at 33%, was 5 meV per formula unit lower in r²SCAN+rVV10.", "r²SCAN+rVV10": 3.2, "r²SCAN": 3.28, "PBEsol": 2.82, "LDA": 2.79, "HSE06": 4.46}, {"member": "HfO2", "note": "Its own record lists a doubt. The cell that is listed as the polar phase is strongly distorted, and lies 25% of the way to the tetragonal phase.", "r²SCAN+rVV10": 3.22, "r²SCAN": 3.27, "PBEsol": 2.83, "LDA": 2.75, "HSE06": 4.49}, {"member": "ZrO2", "r²SCAN+rVV10": 3.21, "r²SCAN": 3.26, "PBEsol": 2.83, "LDA": 2.8, "HSE06": 4.46}], "agreement": {"margin": 0.03, "all methods": {"on_each_member's_sign": {"agree": 3, "disagree": 0}, "on_each_pair's_order": {"agree": 0, "disagree": 0, "too_close_to_tell": 3}}, "r²SCAN against r²SCAN+rVV10": {"on_each_member's_sign": {"agree": 3, "disagree": 0}, "on_each_pair's_order": {"agree": 0, "disagree": 0, "too_close_to_tell": 3}, "mean_difference": 0.06, "mean_absolute_difference_as_percent_of_the_mean_size": 1.9, "mean_absolute_difference_in_changes_between_members_as_percent_of_their_mean_size": null}, "PBEsol against r²SCAN+rVV10": {"on_each_member's_sign": {"agree": 3, "disagree": 0}, "on_each_pair's_order": {"agree": 0, "disagree": 0, "too_close_to_tell": 3}, "mean_difference": -0.383, "mean_absolute_difference_as_percent_of_the_mean_size": 11.9, "mean_absolute_difference_in_changes_between_members_as_percent_of_their_mean_size": null}, "LDA against r²SCAN+rVV10": {"on_each_member's_sign": {"agree": 3, "disagree": 0}, "on_each_pair's_order": {"agree": 0, "disagree": 0, "too_close_to_tell": 3}, "mean_difference": -0.43, "mean_absolute_difference_as_percent_of_the_mean_size": 13.4, "mean_absolute_difference_in_changes_between_members_as_percent_of_their_mean_size": null}, "HSE06 against r²SCAN+rVV10": {"on_each_member's_sign": {"agree": 3, "disagree": 0}, "on_each_pair's_order": {"agree": 0, "disagree": 0, "too_close_to_tell": 3}, "mean_difference": 1.26, "mean_absolute_difference_as_percent_of_the_mean_size": 39.3, "mean_absolute_difference_in_changes_between_members_as_percent_of_their_mean_size": null}}}, {"quantity": "the barrier on the lowest free path found, in meV per formula unit", "methods_and_checks": ["DFT, from structures that the learned potential PET-MAD proposed. Each semilocal functional has its own relaxations, and any other method is a single point on those of r²SCAN+rVV10. A barrier is its top over the starting state, so it leaves out the larger climb from any lower structure on the way. On a free path the rows of atoms needn't reverse in step, so its barrier depends on the cell's size. The main method is r²SCAN+rVV10. The other methods have only the saddle that is highest in the main one. Barriers have no measured values. The nearest checks against measurements follow, for r²SCAN+rVV10. The steepest slope of a uniform reversal's energy against its polarisation, on the route where it's least, against the coercive fields along c of (111) HfO2 films with Ce, Y or Zr: 7.7 times as large on 5 values (mark 50%). This missed our marks. Films switch by nuclei and moving walls."], "members": [{"member": "Hf0.5Zr0.5O2", "note": "Not every route had a reversed state to search towards. Its own record lists a doubt. Of two searches for the stress-free polar phase, before any neutral vacancy was added, the less distorted cell was kept, which lay 20% of the way to another phase or variant. The other, at 33%, was 5 meV per formula unit lower in r²SCAN+rVV10.", "r²SCAN+rVV10": 11.2, "r²SCAN": 11.5, "PBEsol": 10.3, "LDA": 6.4, "HSE06": 12.4}, {"member": "HfO2", "note": "The free path began as the route by the tetragonal structure. Its own record lists a doubt. The cell that is listed as the polar phase is strongly distorted, and lies 25% of the way to the tetragonal phase. In r²SCAN, PBEsol and LDA no saddle was found near the free path's top, so it has no value there. On the route by the tetragonal structure, in r²SCAN+rVV10, PBEsol and LDA, an atom ends on another site than its own, as when it fills a vacancy. That hop is part of the route's energies and of the charge that it moves. In PET-MAD the free path passes through a structure 21 meV per formula unit below both polar states. The barrier that is given counts from the start, and the climb out of that structure is larger.", "HSE06": 12.2}, {"member": "ZrO2", "note": "Not every route had a reversed state to search towards.", "r²SCAN+rVV10": 6.1, "r²SCAN": 8.5, "PBEsol": 4.9, "LDA": 1.6, "HSE06": 10.4}]}]}